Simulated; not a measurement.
{"formula": "TaFeSb", "space_group": "F-43m", "property": "piezoelectric response", "method": {"name": "r²SCAN, from the Berry phases and stresses of strained cells, the Born charges and the vibrations at Γ, at 0 K", "program": "dft", "known_error": "In our tests of r²SCAN on three crystals like wurtzite, d₃₃ was 2 to 20% from the measured one, and a soft crystal's coefficients, or those whose electrons' and atoms' parts largely cancel, can be much further off."}, "notes": ["The coefficients are the independent ones of one domain, in Voigt's notation, with x along a and y in the plane of a and b. e is for a held strain, and d for a free crystal. Both change sign in the inverted crystal.", "The values leave out spin–orbit coupling."], "caution": "The crystal's structure or ground state is in some doubt; see the notes after the results.", "values": {"largest_longitudinal_e_C_per_m2": 1.82, "largest_longitudinal_d_pC_per_N": 10.9, "largest_shear_d_pC_per_N": 18.9, "size_of_hydrostatic_d_pC_per_N": 0.0, "largest_longitudinal_g_mV_m_per_N": 32.8, "largest_thickness_coupling_k2_percent": 3.5, "largest_shear_thickness_coupling_k2_percent": 8.9, "largest_clamped_film_e31f_C_per_m2": 2.03, "largest_harvesting_figure_GPa": 13.0, "e_C_per_m2": {"e14": -1.58}, "d_pC_per_N": {"d14": -18.9}, "elastic_constants_GPa": {"C11": 360, "C12": 105, "C44": 83.5}}, "structure": {"cell": {"a": 5.914}, "sites": [["Ta", "4a", 0, 0, 0], ["Fe", "4c", 0.25, 0.25, 0.25], ["Sb", "4b", 0.5, 0.5, 0.5]], "relaxed_in": "r²SCAN", "starting_structure": "a calculated one from the Alexandria database"}, "ground_state": {"method": "r²SCAN", "program": "dft", "energy_above_hull_meV_per_atom": 0, "magnetic_order": "none"}, "notes_on_the_results": {"notes": ["The longitudinal e is largest in size along [111], at −1.82 C/m². Of that, −0.68 comes from the electrons with the atoms held, and −1.14 from the atoms' shifts, to which the vibration at 276 cm⁻¹ (81% Fe and 15% Sb, by kinetic energy) gives −1.40.", "A plate's most nearly longitudinal thickness vibration has a coupling k² of up to 3.5%, with the plate's normal along [111]. Along it, the static permittivity with the cell held is 34.2, and the stiffness against stretching is 302 GPa. A shear thickness vibration's k² is up to 8.9%, with the normal along [110]. Its motion is along (x, y, z) = (0.00, 0.00, 1.00), with an e of 1.58 C/m² in size and a stiffness at zero field of 83.5 GPa. The static permittivity along that normal is 34.2.", "In a film that its substrate holds in the plane, the transverse coefficient e₃₁,f, which is the charge on its faces for a stretch in the plane, is up to 2.03 C/m² in size, with the film's normal along (x, y, z) = (0.41, 0.41, 0.81). With that normal, e₃₁,f is +2.03 C/m² for a stretch along (x, y, z) = (0.71, −0.71, 0.00), against +0.64 for one across that. Of the +2.03, +0.75 comes from the electrons with the atoms held, and +1.28 from the atoms' shifts, to which the vibration at 276 cm⁻¹ (81% Fe and 15% Sb, by kinetic energy) gives +1.56. The harvesting figure e₃₁,f²/ε is up to 13.0 GPa, with the normal along (x, y, z) = (0.41, 0.41, 0.81), where the film's relative permittivity is 35.8.", "In size, the largest longitudinal d is 10.9 pC/N, along [111]. The largest voltage coefficient g of a plate with electrodes on its faces, which is d over the free crystal's permittivity, both along its normal, is 32.8 mV m/N, along [111]. The largest shear coefficient of any cut is 18.9 pC/N in size, with the field along [001], and the shear in the plane normal to the field. The crystal isn't polar, so an equal pressure on all sides gives no polarisation.", "The remaining notes are on the crystal's structure and ground state.", "Without spin–orbit coupling, a narrow gap in r²SCAN of a compound of Sb, Te, Hg or Tl can be too wide as well as too narrow."]}, "run_times": {"this_property": ["r²SCAN DFPT Γ-point phonons, permittivity and Born charges with their ground state (3 atoms, 7×7×7 k-mesh, further k-points of its own for the field's response): 12 s on 4 vCPUs (AMD EPYC).", "r²SCAN single point with Berry-phase polarisation, 3 runs (3 atoms, 8×8×8 k-mesh): 6 to 9 s each on 4 vCPUs (AMD EPYC), summing to 23 s.", "Together these used 2.3 vCPU-minutes."]}}